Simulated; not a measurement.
{"formula": "MoSeS", "space_group": "R3m", "property": "point defect", "of": {"defect": "F on Se's site"}, "method": {"name": "r²SCAN+rVV10 supercell at one k-point, searched from several starting structures in PBEsol, corrected for its size, and set against HSE06's band edges", "program": "VASP 6.6.1, with our DFT code for the band edges and the permittivity, and pydefect 0.10.1 for the correction", "known_error": "Twenty donors' levels were 0.15 eV from measured ones on average, but the seven deeper than 0.1 eV were 0.4 off and the worst 1.4; formation energies were 0.5 eV off for Schottky and Frenkel pairs, nearly all in halides, and a like calculation of neutral oxygen vacancies was 0.8 eV off."}, "notes": ["Charges from +1 to −3 were calculated, in a supercell of 48 atoms whose images lie 9.8 Å apart. There, at one mean-value k-point, away from Γ, VASP relaxed 15 defect structures with PBEsol, and then, with r²SCAN+rVV10, the best at each charge that the defect held. A relaxation stops, often at its first step in the second functional, once it is predicted to gain under 4 meV more in the first or 8 meV in the second, and that gain is counted. One that runs out of steps may have up to 50 meV left. The size correction (after Kumagai and Oba) uses a static permittivity of 6.6 to 16.0 by axis.", "F₂ is taken as no richer than at 1000 K and 1 bar, and all else is at 0 K."], "caution": "The crystal's structure or ground state is in some doubt; see the notes after the results.", "values": {"host_band_gap_eV": 1.38, "stable_charges": [1, 0, -1], "transition_levels": [{"charges": "+1/0", "above_valence_band_eV": 0.66, "below_conduction_band_eV": 0.72}, {"charges": "0/-1", "above_valence_band_eV": 1.17, "below_conduction_band_eV": 0.21}], "formation_energy_with_fermi_level_at_valence_band_top_eV": {"+1": 0.69, "0": 1.34, "-1": 2.51, "-2": 4.2, "-3": 6.04}, "formation_energy_with_fermi_level_in_mid_gap_eV": 1.34, "growth_for_these_energies": {"favours_the_defect": "most", "chemical_potentials_from_elements_at_0_K_eV": {"F": -3.47, "Se": -1.13}, "in_equilibrium_with": ["the phases into which the crystal would decompose, in its place", "elemental Mo", "solid MoS₂ from the Materials Project", "solid MoF₃ from the Materials Project"]}, "unpaired_electrons": {"+1": 0, "0": 1, "-1": 0}, "capture_of_a_carrier": {"charge_before": 1, "captures": "electron", "zero_phonon_line_eV": 0.72, "relaxation_energy_eV": 0.23, "mean_phonon_energy_meV": 21, "huang_rhys_factor": 10.9, "classical_barrier_to_nonradiative_capture_eV": 0.25, "emission_peak_if_radiative_eV": 0.49, "emission_width_at_300_K_eV": 0.27}}, "structure": {"cell": {"a": 3.241, "c": 19.07}, "sites": [["Mo", "3a", 0, 0, 0], ["Se", "3a", 0, 0, 0.2447], ["S", "3a", 0, 0, 0.4131]], "relaxed_in": "r²SCAN+rVV10", "starting_structure": "a calculated one from the Open Quantum Materials Database"}, "ground_state": {"method": "r²SCAN+rVV10", "program": "our DFT code", "energy_above_hull_meV_per_atom": 7, "magnetic_order": "none"}, "notes_on_the_results": {"notes": ["Aligned by the mean electrostatic potential, HSE06's valence-band top lies 0.24 eV below r²SCAN+rVV10's, and its conduction-band bottom 0.19 eV above r²SCAN+rVV10's, whose gap is 0.94 eV with the supercell's settings. Unless it is said below, a deep level stays put while those edges move, so its depth changes by that edge's shift.", "At a charge of +1, it has 3 Mo at 2.21 Å, where Se had 3 Mo at 2.52 Å, and lies 0.5 Å off the site. At a charge of 0, with one unpaired electron and 66% of the atoms' spin on one Mo, it has 3 Mo at 2.16 to 2.65 Å, where Se had 3 Mo at 2.52 Å, and lies 0.5 Å off the site. At a charge of −1, it has 2 Mo at 2.17 Å, where Se had 3 Mo at 2.52 Å (of which 1 Mo is now 2.91 Å away), and lies 0.5 Å off the site.", "These energies put the crystal 7 meV per atom above its competing phases of other formulas, which is within the functional's error, so it is taken as level with them, which narrows the chemical potentials' range or fixes them.", "At a charge of +1 the defect can capture an electron from the conduction-band bottom, which frees 0.72 eV. The atoms then move, by 2.3 amu^½ Å in mass-weighted distance, and give 0.23 eV to phonons, so the emission peaks at 0.49 eV. By the forces that set off that motion, the phonons' mean energy is 21 meV, and so the Huang–Rhys factor is 11. That makes the band 0.17 eV wide at half its height in the cold, and 0.27 eV at 300 K. The two states' parabolas cross 0.25 eV up, which is the classical barrier to capture without light. Any error in HSE06's gap passes into these energies. Stiff modes rule the phonons' mean energy, so the Huang–Rhys factor is a lower bound. In our tests in GaN, this method's emission peaks were 0.15 to 0.9 eV too low.", "At a charge of −2 and −3, where it isn't stable, the last carriers may be the band's own, which only so small a cell holds near the defect. The size correction reaches 1.6 eV, so the energy at a charge of −3 is less sure. Only the nearest neighbours are listed, so longer bonds may be left out.", "The remaining notes are on the crystal's structure and ground state.", "At its size, the gap in r²SCAN+rVV10 is typically 20 to 40% too narrow, by our tests, and can be under half the real one."]}, "run_times": {"this_property": ["Our DFT code, r²SCAN single point, 2 runs (3 atoms): 3 s (196 k-points) and 4 s (722 k-points) on 4 vCPUs (AMD EPYC).", "Our DFT code, r²SCAN single point with band energies, 3 runs (3 atoms): from 4 s (196 k-points, bands at 37 k-points) to 6 s (432 k-points, bands at 4 k-points) on 4 vCPUs (AMD EPYC), summing to 16 s.", "Our DFT code, HSE06 single point with band energies (3 atoms, 432 k-points, bands at 3 k-points): 39 s on 16 vCPUs (AMD EPYC).", "Our DFT code, r²SCAN DFPT Γ-point phonons, permittivity and Born charges with their ground state (3 atoms, 338 k-points, further k-points of its own for the field's response): 28 s on 4 vCPUs (AMD EPYC).", "pydefect, finite-size charge corrections, 20 runs: 2 to 3 s each on 4 vCPUs (AMD EPYC), summing to 46 s.", "Its runs, timed or not, include those on the perfect crystal, and any on an element, but not those behind its hull of competing phases."]}}